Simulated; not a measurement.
{"material": "amorphous Si₂Ta₂O₉ on monolayer MoS₂", "family": "amorphous insulators on monolayer channels", "design": {"channel": "MoS2", "host": "Si", "guest": "Ta", "share": 0.5, "nitrogen": 0}, "what": "one periodic stack of amorphous Si₂Ta₂O₉ and monolayer MoS₂, with two interfaces", "formula": "Mo12Ta18H8O85S24Si18", "method": "A stack is periodic, with one perfect trigonal prismatic sheet of 12 formula units between the two faces of a film of the insulator. The film was melted and quenched alone by the learned potential PET-MAD, with every mass set to 25 u, and four hydrogens on each face, which extra anions balance (two H₂O in an oxide). Restraints kept it within 21 Å, the anions apart, and each hydrogen on an anion near its face. That potential, with D3's dispersion, laid the sheet on the film and set the stack's height. Then r²SCAN+rVV10 relaxed its atoms for up to about eight steps at Γ, and r²SCAN at one other k-point lined up the sheet and the film's middle by the potentials at their atoms. The insulator's edges are medians over 6 cells of the glass alone, which PET-MAD quenched and r²SCAN relaxed. They are from PBE0 with 1/ε∞ of exact exchange, in one snapshot of PET-MAD's zero-point and 300 K vibrations. The sheet is cut from the 2H crystal, as r²SCAN+rVV10 relaxes that. Its edges are the free sheet's in HSE06, each moved as spin–orbit coupling moves r²SCAN's. The code is our DFT code, but for the crystal, the spin–orbit shifts and the glass's ε∞, which are VASP's.", "check_against_measurements": {"summary": "This method failed its check, against 20 barriers for holes by photoemission on MoS₂ and WS₂ of one or more layers. A change of insulator was 1.31 eV off (root mean square), where 0.5 was allowed and predicting no change gives 1.28. The values were 1.0 eV off, and the worst, one each of TiO₂ and ZnO, 2.5 eV. Three changes of channel on silica were 0.95 eV off, against 0.57. Six conduction edges by internal photoemission were from 0.4 eV too low to 1.4 eV too high. These figures are from before hydrogen was tethered to the anions in the melt. The channel's gap, which the barrier for electrons subtracts, is unchecked, as are the density, the permittivity and the bonds.", "properties": {}}, "caveats": ["The barriers rest on the dipoles of the film's faces, which the potential and the assumed amount of hydrogen set, and the standard errors leave that out. The potential feels no long-range field, and nothing keeps a film unpolarised. So a stack's barriers are for the film's middle, between faces whose own can differ by 2 eV. An insulator that is grown on a sheet may meet it quite differently, and its screening of the sheet's gap isn't included.", "A stack has a gap if r²SCAN gives it over 0.3 eV at its one k-point. The others are averaged in, and the mean is unsound if they are the majority.", "By our own rule, a cell is partly crystallised if its cations' strongest Bragg peak is over half a perfect crystal's. Glassy ones have 0.15 to 0.4 of it, and some lie between.", "The hybrid's gaps of these glasses can miss those of real films by about 2 eV either way. Silica's is 9.9 eV against a measured 8.9 (Afanas'ev and Stesmans, 2000).", "The quick quench leaves defects in some films, such as molecules of water, or silicon with under four anions."], "against_photoemission": "This very pair wasn't compared. In the check's SiO₂ on monolayer MoS₂, the insulator's conduction edge over the channel's valence edge is 1.41 eV above one group's measured value. In the check's SiO₂ on multilayer MoS₂, the insulator's conduction edge over the channel's valence edge is 0.97 eV above one group's measured value. This design may miss by another amount.", "this_stack": {"electron_barrier_ev": 1.598, "hole_barrier_ev": 3.069, "r2scan_gap_at_one_k_point_ev": 2.132}, "mean_of_all_stacks": {"electron_barrier_ev": 1.245, "hole_barrier_ev": 3.424, "percent_with_a_gap": 100.0}, "partly_crystallised": false, "strongest_bragg_peak_of_the_cations": 0.232, "closest_pair_across_without_hydrogen": {"atoms": "S–O", "angstrom": 2.95}, "hydrogens_on_no_anion": 0, "oxygens_with_two_or_more_hydrogens": 1, "silicons_with_under_four_anions": 0, "quench_ps": 14.4, "structure_from_learned_potential": {"lattice_angstrom": [[11.0, 0.0, 0.0], [-5.5, 9.526, 0.0], [0.0, 0.0, 27.744]], "sites_fractional": [["Mo", 0.1709, 0.6602, 0.0486], ["S", 0.8396, 0.3277, 0.9926], ["S", 0.8389, 0.3287, 0.1046], ["Mo", 0.3394, 0.9946, 0.0493], ["S", 0.0056, 0.6619, 0.9926], ["S", 0.0046, 0.6603, 0.1049], ["Mo", 0.1724, 0.1622, 0.0494], ["S", 0.8394, 0.8283, 0.9931], ["S", 0.8386, 0.8277, 0.1053], ["Mo", 0.339, 0.4951, 0.049], ["S", 0.006, 0.162, 0.9934], ["S", 0.0061, 0.1623, 0.1054], ["Mo", 0.5048, 0.8269, 0.0489], ["S", 0.172, 0.4942, 0.9928], ["S", 0.1718, 0.4947, 0.1049], ["Mo", 0.5061, 0.3286, 0.0487], ["S", 0.1727, 0.994, 0.9943], ["S", 0.1722, 0.9949, 0.1053], ["Mo", 0.6724, 0.6611, 0.0489], ["S", 0.3385, 0.3282, 0.993], ["S", 0.3402, 0.3294, 0.1052], ["Mo", 0.8406, 0.995, 0.0492], ["S", 0.5052, 0.6616, 0.9931], ["S", 0.5056, 0.6619, 0.1049], ["Mo", 0.6727, 0.1622, 0.0487], ["S", 0.3386, 0.8278, 0.993], ["S", 0.3371, 0.8266, 0.1047], ["Mo", 0.8396, 0.4946, 0.0483], ["S", 0.5053, 0.161, 0.993], ["S", 0.5062, 0.1624, 0.1049], ["Mo", 0.0047, 0.8268, 0.0493], ["S", 0.6728, 0.4948, 0.9926], ["S", 0.6743, 0.4945, 0.104], ["Mo", 0.0055, 0.3279, 0.049], ["S", 0.6729, 0.9944, 0.9932], ["S", 0.6731, 0.9954, 0.1044], ["Ta", 0.5367, 0.6409, 0.8388], ["Si", 0.6935, 0.4151, 0.5112], ["O", 0.2859, 0.5318, 0.6806], ["O", 0.3468, 0.7077, 0.5021], ["Ta", 0.2685, 0.4561, 0.3692], ["O", 0.8335, 0.8133, 0.7587], ["Ta", 0.7772, 0.0047, 0.5347], ["O", 0.0665, 0.0586, 0.371], ["O", 0.8615, 0.7979, 0.3241], ["O", 0.5221, 0.0379, 0.2983], ["O", 0.3218, 0.3655, 0.5715], ["O", 0.3494, 0.8551, 0.5732], ["O", 0.3475, 0.7801, 0.2789], ["O", 0.834, 0.0869, 0.3778], ["O", 0.7903, 0.0269, 0.7551], ["O", 0.375, 0.1169, 0.4196], ["O", 0.7619, 0.1241, 0.5762], ["O", 0.9304, 0.674, 0.8083], ["O", 0.2956, 0.3294, 0.3265], ["Si", 0.4077, 0.6359, 0.4669], ["O", 0.0587, 0.0568, 0.5927], ["O", 0.2708, 0.0329, 0.5431], ["Si", 0.8042, 0.6562, 0.7739], ["O", 0.1339, 0.0158, 0.4599], ["O", 0.7918, 0.574, 0.724], ["O", 0.4829, 0.6101, 0.6102], ["O", 0.4946, 0.1263, 0.5996], ["Si", 0.3404, 0.9932, 0.5873], ["Si", 0.6405, 0.7385, 0.6196], ["O", 0.2839, 0.5199, 0.4332], ["Si", 0.0889, 0.0481, 0.8426], ["O", 0.8876, 0.0642, 0.6615], ["O", 0.7391, 0.3218, 0.5425], ["O", 0.654, 0.828, 0.8188], ["O", 0.1138, 0.4178, 0.8546], ["O", 0.7848, 0.8428, 0.4104], ["O", 0.465, 0.5778, 0.3524], ["O", 0.6158, 0.5206, 0.2863], ["Si", 0.9892, 0.1522, 0.3579], ["O", 0.1592, 0.6831, 0.873], ["Si", 0.4438, 0.2722, 0.4454], ["O", 0.5083, 0.9135, 0.205], ["O", 0.5659, 0.2935, 0.3471], ["Si", 0.9597, 0.6709, 0.5376], ["O", 0.5985, 0.7406, 0.2532], ["Si", 0.8427, 0.7577, 0.3811], ["O", 0.0667, 0.957, 0.2641], ["O", 0.1112, 0.6923, 0.5222], ["Si", 0.6579, 0.6341, 0.2428], ["O", 0.4332, 0.379, 0.4078], ["O", 0.3779, 0.4999, 0.8002], ["O", 0.2129, 0.5742, 0.5815], ["O", 0.127, 0.2952, 0.6354], ["O", 0.126, 0.0775, 0.6831], ["O", 0.2684, 0.866, 0.3712], ["O", 0.277, 0.9825, 0.7224], ["Ta", 0.7091, 0.0132, 0.6935], ["O", 0.5837, 0.5441, 0.1946], ["O", 0.1213, 0.1081, 0.8974], ["Ta", 0.4742, 0.0987, 0.3527], ["O", 0.1371, 0.9352, 0.834], ["O", 0.7304, 0.4126, 0.6365], ["O", 0.9711, 0.8248, 0.5296], ["Ta", 0.2063, 0.7326, 0.3211], ["O", 0.6071, 0.3337, 0.4623], ["O", 0.7531, 0.0327, 0.2584], ["Ta", 0.2836, 0.4778, 0.6171], ["Ta", 0.6879, 0.2458, 0.6071], ["O", 0.0872, 0.3007, 0.3839], ["O", 0.5973, 0.5941, 0.8965], ["O", 0.3241, 0.8605, 0.7922], ["Ta", 0.0926, 0.0146, 0.5289], ["Si", 0.9515, 0.8002, 0.2774], ["Ta", 0.8662, 0.6137, 0.6597], ["O", 0.8301, 0.7163, 0.2369], ["O", 0.0187, 0.7962, 0.6814], ["O", 0.6276, 0.842, 0.6592], ["Si", 0.4314, 0.4125, 0.5283], ["O", 0.9374, 0.6364, 0.5934], ["Ta", 0.188, 0.3702, 0.8028], ["Ta", 0.1453, 0.5629, 0.714], ["O", 0.5675, 0.0388, 0.3956], ["O", 0.2787, 0.7547, 0.7038], ["O", 0.9245, 0.9936, 0.831], ["Ta", 0.1659, 0.9788, 0.3978], ["O", 0.9598, 0.0792, 0.5115], ["O", 0.6558, 0.5862, 0.8031], ["O", 0.6907, 0.9948, 0.477], ["O", 0.6001, 0.8624, 0.3408], ["O", 0.7449, 0.6855, 0.6382], ["O", 0.1879, 0.5618, 0.3414], ["O", 0.3571, 0.2756, 0.4922], ["O", 0.4653, 0.5547, 0.4999], ["Ta", 0.1336, 0.7568, 0.8195], ["O", 0.7231, 0.1751, 0.6654], ["O", 0.1705, 0.193, 0.8097], ["Ta", 0.1911, 0.1514, 0.2877], ["O", 0.5192, 0.7581, 0.4328], ["Si", 0.8041, 0.9179, 0.7909], ["O", 0.5266, 0.9713, 0.7214], ["O", 0.2849, 0.0732, 0.332], ["Ta", 0.5775, 0.8933, 0.2777], ["O", 0.0453, 0.7212, 0.2914], ["O", 0.7268, 0.5888, 0.3823], ["Si", 0.1601, 0.9497, 0.6812], ["Si", 0.048, 0.1266, 0.644], ["Si", 0.2526, 0.7075, 0.5456], ["O", 0.7014, 0.8327, 0.5691], ["O", 0.5842, 0.4385, 0.5441], ["O", 0.112, 0.6058, 0.7757], ["O", 0.2373, 0.9555, 0.6313], ["O", 0.0159, 0.1665, 0.2997], ["O", 0.9967, 0.534, 0.6763], ["O", 0.4109, 0.6785, 0.872], ["Ta", 0.6651, 0.9322, 0.4073], ["Si", 0.3613, 0.8985, 0.7358], ["O", 0.0022, 0.794, 0.3975], ["O", 0.8359, 0.5641, 0.5014], ["Ta", 0.5569, 0.4702, 0.3507], ["O", 0.2802, 0.2246, 0.2344], ["O", 0.1073, 0.3784, 0.7462], ["H", 0.8512, 0.088, 0.2691], ["H", 0.4168, 0.8439, 0.1931], ["H", 0.5728, 0.9424, 0.1777], ["H", 0.5038, 0.4524, 0.2009], ["H", 0.3298, 0.6914, 0.8772], ["H", 0.1454, 0.0569, 0.9199], ["H", 0.1191, 0.508, 0.8638], ["H", 0.6693, 0.5693, 0.8928]]}, "structure_after_r2scan": {"lattice_angstrom": [[11.0, 0.0, 0.0], [-5.5, 9.526, 0.0], [0.0, 0.0, 27.744]], "sites_fractional": [["Mo", 0.2183, 0.7051, 0.0475], ["S", 0.8863, 0.372, 0.9913], ["S", 0.886, 0.3731, 0.1041], ["Mo", 0.3865, 0.0395, 0.0481], ["S", 0.0525, 0.7063, 0.9912], ["S", 0.0521, 0.7049, 0.1041], ["Mo", 0.2189, 0.2061, 0.0483], ["S", 0.8859, 0.8727, 0.9916], ["S", 0.8855, 0.8718, 0.1044], ["Mo", 0.3862, 0.5396, 0.0477], ["S", 0.0523, 0.2061, 0.992], ["S", 0.0527, 0.206, 0.1046], ["Mo", 0.5524, 0.8721, 0.0478], ["S", 0.2189, 0.5386, 0.9913], ["S", 0.2194, 0.5393, 0.1041], ["Mo", 0.5525, 0.3725, 0.0477], ["S", 0.2199, 0.039, 0.9925], ["S", 0.2191, 0.039, 0.1045], ["Mo", 0.7191, 0.706, 0.0478], ["S", 0.3849, 0.3719, 0.9916], ["S", 0.386, 0.3729, 0.104], ["Mo", 0.8865, 0.0392, 0.0482], ["S", 0.5525, 0.7066, 0.9915], ["S", 0.5527, 0.7062, 0.1041], ["Mo", 0.7193, 0.2063, 0.0479], ["S", 0.3858, 0.8725, 0.9914], ["S", 0.3842, 0.8711, 0.1037], ["Mo", 0.8866, 0.5392, 0.0473], ["S", 0.5527, 0.2058, 0.9916], ["S", 0.5529, 0.2065, 0.1043], ["Mo", 0.052, 0.8718, 0.0481], ["S", 0.7195, 0.5392, 0.9914], ["S", 0.721, 0.5393, 0.1033], ["Mo", 0.0525, 0.3722, 0.0481], ["S", 0.7198, 0.0393, 0.9918], ["S", 0.7191, 0.0394, 0.1041], ["Ta", 0.5066, 0.6085, 0.8393], ["Si", 0.6775, 0.4016, 0.512], ["O", 0.2684, 0.5178, 0.68], ["O", 0.3321, 0.6971, 0.5017], ["Ta", 0.2639, 0.4517, 0.3681], ["O", 0.8084, 0.7922, 0.7599], ["Ta", 0.7739, 0.9998, 0.5359], ["O", 0.0635, 0.0526, 0.374], ["O", 0.8555, 0.7905, 0.3242], ["O", 0.5245, 0.0358, 0.3002], ["O", 0.3051, 0.3517, 0.5714], ["O", 0.3325, 0.8436, 0.5727], ["O", 0.3499, 0.7818, 0.2776], ["O", 0.831, 0.0813, 0.3804], ["O", 0.7632, 0.004, 0.758], ["O", 0.366, 0.1097, 0.4196], ["O", 0.7633, 0.1223, 0.5776], ["O", 0.9074, 0.6489, 0.8064], ["O", 0.2927, 0.3242, 0.3258], ["Si", 0.3984, 0.6284, 0.4674], ["O", 0.0288, 0.0372, 0.5932], ["O", 0.2582, 0.0297, 0.5462], ["Si", 0.7792, 0.6342, 0.7738], ["O", 0.1257, 0.9951, 0.4616], ["O", 0.767, 0.5557, 0.723], ["O", 0.4657, 0.5999, 0.6092], ["O", 0.4809, 0.1104, 0.6015], ["Si", 0.3252, 0.9812, 0.5887], ["Si", 0.624, 0.7273, 0.6191], ["O", 0.2785, 0.5176, 0.4316], ["Si", 0.0602, 0.0226, 0.8426], ["O", 0.8706, 0.052, 0.665], ["O", 0.7186, 0.303, 0.5421], ["O", 0.6248, 0.7984, 0.8205], ["O", 0.0823, 0.3833, 0.8531], ["O", 0.7796, 0.8347, 0.4107], ["O", 0.461, 0.5728, 0.3523], ["O", 0.6088, 0.5131, 0.2861], ["Si", 0.9867, 0.1463, 0.3605], ["O", 0.1318, 0.6627, 0.874], ["Si", 0.4319, 0.2651, 0.4449], ["O", 0.5362, 0.9374, 0.2048], ["O", 0.559, 0.2854, 0.3483], ["Si", 0.9449, 0.6591, 0.5382], ["O", 0.5944, 0.7344, 0.254], ["Si", 0.8358, 0.7485, 0.3808], ["O", 0.0578, 0.9519, 0.2641], ["O", 0.0958, 0.6809, 0.5216], ["Si", 0.6524, 0.6272, 0.2425], ["O", 0.4227, 0.3719, 0.4071], ["O", 0.3504, 0.4693, 0.7998], ["O", 0.1959, 0.5618, 0.5809], ["O", 0.1071, 0.2807, 0.6344], ["O", 0.1118, 0.0661, 0.6822], ["O", 0.267, 0.8602, 0.37], ["O", 0.2562, 0.9661, 0.7237], ["Ta", 0.6885, 0.9964, 0.6955], ["O", 0.5805, 0.5394, 0.1939], ["O", 0.0949, 0.0823, 0.8973], ["Ta", 0.4688, 0.0902, 0.3539], ["O", 0.1097, 0.911, 0.8328], ["O", 0.7167, 0.3991, 0.6358], ["O", 0.9549, 0.8123, 0.5303], ["Ta", 0.2055, 0.7293, 0.3189], ["O", 0.5946, 0.3259, 0.462], ["O", 0.757, 0.0268, 0.2632], ["Ta", 0.2661, 0.4647, 0.6166], ["Ta", 0.6747, 0.2314, 0.6077], ["O", 0.0851, 0.296, 0.3853], ["O", 0.5531, 0.5459, 0.8963], ["O", 0.3003, 0.8394, 0.7929], ["Ta", 0.078, 0.0021, 0.5298], ["Si", 0.9458, 0.7934, 0.2773], ["Ta", 0.8481, 0.6007, 0.6597], ["O", 0.8245, 0.7088, 0.237], ["O", 0.9985, 0.7833, 0.682], ["O", 0.6111, 0.828, 0.6601], ["Si", 0.4162, 0.4007, 0.5284], ["O", 0.9252, 0.6248, 0.5941], ["Ta", 0.1595, 0.3412, 0.801], ["Ta", 0.1249, 0.5439, 0.714], ["O", 0.5612, 0.0306, 0.3973], ["O", 0.256, 0.737, 0.7045], ["O", 0.8944, 0.9669, 0.8338], ["Ta", 0.1586, 0.9666, 0.3986], ["O", 0.9543, 0.072, 0.5094], ["O", 0.6317, 0.562, 0.8033], ["O", 0.6864, 0.9891, 0.4787], ["O", 0.5963, 0.8569, 0.3424], ["O", 0.7264, 0.6707, 0.637], ["O", 0.186, 0.5579, 0.3392], ["O", 0.3427, 0.2666, 0.4912], ["O", 0.4519, 0.5445, 0.5008], ["Ta", 0.1095, 0.734, 0.8198], ["O", 0.7021, 0.1578, 0.6669], ["O", 0.1379, 0.1624, 0.8072], ["Ta", 0.1867, 0.1436, 0.2881], ["O", 0.5156, 0.752, 0.4352], ["Si", 0.7745, 0.892, 0.7933], ["O", 0.504, 0.9529, 0.7224], ["O", 0.2787, 0.0645, 0.3317], ["Ta", 0.5773, 0.8889, 0.2786], ["O", 0.0428, 0.7183, 0.2906], ["O", 0.7194, 0.5799, 0.3824], ["Si", 0.1418, 0.9356, 0.6817], ["Si", 0.028, 0.1125, 0.6447], ["Si", 0.237, 0.6957, 0.5451], ["O", 0.6883, 0.8258, 0.5697], ["O", 0.5676, 0.4242, 0.5448], ["O", 0.095, 0.5828, 0.7767], ["O", 0.2205, 0.9379, 0.6326], ["O", 0.0123, 0.1594, 0.3022], ["O", 0.9764, 0.5197, 0.6772], ["O", 0.3813, 0.6483, 0.8717], ["Ta", 0.6605, 0.9252, 0.4088], ["Si", 0.3389, 0.8803, 0.7367], ["O", 0.9948, 0.7824, 0.3968], ["O", 0.8202, 0.5506, 0.5028], ["Ta", 0.5499, 0.4619, 0.3502], ["O", 0.2758, 0.2157, 0.235], ["O", 0.0851, 0.3566, 0.7439], ["H", 0.8559, 0.0813, 0.2741], ["H", 0.4507, 0.8914, 0.1859], ["H", 0.6143, 0.9848, 0.1825], ["H", 0.4991, 0.4478, 0.1987], ["H", 0.3026, 0.6646, 0.8769], ["H", 0.1564, 0.0613, 0.9158], ["H", 0.0827, 0.4691, 0.8634], ["H", 0.6217, 0.5161, 0.8935]]}, "definitions": "The barrier for holes is the channel's valence edge less the insulator's, and that for electrons is the insulator's conduction edge less the channel's. By our own rule, the glass's valence edge passes over one filled level for every 20 anions, which in oxides usually puts it 0.2 to 0.7 eV under the highest, and with nitrogen can put it further. Its conduction edge passes over up to as many empty levels that are spread over fewer than ten atoms.", "run_times": ["r²SCAN and HSE06 on the channel in our DFT code, 2 runs (3 to 12 atoms): 8 to 30 s each on 16 vCPUs (AMD EPYC, Intel Xeon).", "melt, quench and vibrations of the glass with PET-MAD, 6 runs (104 atoms): 1,718 to 2,191 s each on 4 vCPUs (AMD EPYC).", "r²SCAN relaxation of the glass in our DFT code, 6 runs (104 atoms): 182 to 539 s each on 16 vCPUs (AMD EPYC, Intel Xeon).", "levels of the glass in our DFT code, once with HSE06 and twice with dielectric-dependent PBE0, 6 runs (104 atoms): 229 to 577 s each on 16 vCPUs (AMD EPYC, Intel Xeon).", "melt and quench of the film with PET-MAD, 16 runs (129 atoms): 818 to 2,150 s each on 4 vCPUs (AMD EPYC, Intel Xeon).", "relaxation of the sheet on the film with PET-MAD and D3, 16 runs (165 atoms): 249 to 779 s each on 4 vCPUs (AMD EPYC, Intel Xeon).", "r²SCAN+rVV10 relaxation of the stack in our DFT code, 16 runs (165 atoms): 58 to 163 s each on 16 vCPUs (AMD EPYC, Intel Xeon)."]}